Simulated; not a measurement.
{"formula": "HoVO4", "space_group": "I4_1/amd", "property": "the elastic constants, and the bulk, shear and Young's moduli, in HSE06", "method": {"name": "small strains in HSE06, starting from the crystal as relaxed in HSE06", "program": "dft", "run_in": "HSE06", "as_run": ["The DFT code strained the relaxed crystal in HSE06. Its stresses are corrected for a coarse k-mesh by runs of r²SCAN."], "in_general": "The crystal is relaxed in HSE06, with D3 dispersion if its ground state is in HSE06+D3 or has layers, chains or molecules, and strained slightly along each independent direction, in its magnetic order. Each cell's atoms are relaxed on a coarse k-mesh, and r²SCAN's change of stress on a fine one corrects for that, except in magnetic, correlated or nearly gapless insulators. The moduli are Hill's means at 0 K. The DFT code relaxes the crystal and each strained cell's atoms, and gives the stresses. Our own scripts combine them and fit the constants.", "caveats": ["Our PAW files hold the 4f electrons of Ho in the core, as those of a trivalent ion, so its 4f moments and levels are left out unless a method treats that shell by name."]}, "notes": ["The DFT code strained the relaxed crystal in HSE06. Its stresses are corrected for a coarse k-mesh by runs of r²SCAN."], "caution": "Some of these results are doubtful; see the notes after them.", "values": {"bulk_modulus_in_HSE06_in_GPa": 143, "shear_modulus_in_HSE06_in_GPa": 56, "Young's_modulus_in_HSE06_in_GPa": 149}, "structure": {"origin_choice": 2, "cell": {"a": 7.095, "c": 6.235}, "sites": [["Ho", "4a", 0, 0.75, 0.125], ["V", "4b", 0, 0.25, 0.375], ["O", "16h", 0, 0.0665, 0.2012]], "relaxed_in": "HSE06", "starting_structure": "a measured one from the Crystallography Open Database"}, "notes_on_the_results": {"notes": ["Elastic constants in GPa (atoms relaxed under strains of about 1%, x along a and y in the plane of a and b): C₁₁ = 256, C₁₂ = 49.2, C₁₃ = 90.7, C₃₃ = 334, C₄₄ = 51.2, C₆₆ = 20.4.", "A polycrystal, by Hill's mean: bulk modulus 143 GPa, shear modulus 56.0 GPa, Young's modulus 149 GPa, Poisson's ratio 0.33. The crystal is so anisotropic that the mean is only a rough guide, since Reuss's and Voigt's bounds put the shear modulus between 46.4 and 65.7 GPa.", "Held at HSE06's lattice and not its own, and with its atoms relaxed, r²SCAN gives a bulk modulus of 148 GPa and a shear modulus of 56.3 GPa."]}, "run_times": {"this_calculation": ["r²SCAN relaxation in a fixed cell for the elastic constants, 3 runs (12 atoms, 5×5×5 k-mesh, 4 steps): 17 to 39 s each on 4 vCPUs, summing to 90 s.", "r²SCAN relaxation in a fixed cell for the elastic constants, 2 runs (12 atoms, 5×5×5 k-mesh, 5 steps): 11 to 32 s each on 16 vCPUs.", "HSE06 relaxation in a fixed cell for the elastic constants, 4 runs (12 atoms, 3×3×3 k-mesh): from 27 s (2 steps) to 3.5 min (5 steps) on 16 vCPUs, summing to 9.1 min.", "r²SCAN single point for the elastic constants, 8 runs (12 atoms): from 4 s (3×3×3 k-mesh) to 8 s (5×5×5 k-mesh) on 4 vCPUs (AMD EPYC), summing to 46 s.", "Together these used 2.8 vCPU-hours."]}}